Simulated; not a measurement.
{"formula": "Fe2Pt2O7", "space_group": "Fd-3m", "property": "altermagnetism and spin splitting", "method": {"name": "r²SCAN+U (U = 2.5 eV on Fe)", "program": "dft", "known_error": "Its classing of a given order agreed with a second analysis for all 137 antiferromagnets in our tests, and r²SCAN overstated the largest splitting by 40% in the one metal that we set against photoemission (Yang et al., arXiv:2405.12575)."}, "notes": ["The remaining notes are on the crystal's structure and ground state.", "In our tests on oxides, the gap in r²SCAN with a U missed measured ones by 0.5 eV on average, and was about as often too wide as too narrow.", "r²SCAN+U can choose the wrong magnetic order, or give one to a crystal that really has none."], "structure": {"origin_choice": 2, "cell": {"a": 9.713}, "sites": [["Fe", "16c", 0, 0, 0], ["Pt", "16d", 0.5, 0.5, 0.5], ["O", "8a", 0.125, 0.125, 0.125], ["O", "48f", 0.3978, 0.125, 0.125]], "relaxed_in": "r²SCAN+U (U = 2.5 eV on Fe)", "starting_structure": "a calculated one from the Alexandria database"}, "values": {"is_altermagnet": true, "largest_spin_moment_within_a_sphere_μB": 4.05, "wave_type": "d", "mean_splitting_in_the_top_1_eV_of_filled_states_eV": 0.066, "mean_splitting_in_the_bottom_1_eV_of_empty_states_eV": 0.031, "largest_splitting_in_those_filled_states_eV": 0.259, "is_clearly_below_other_sorts_of_order": true}, "ground_state": {"method": "r²SCAN+U", "program": "dft", "energy_above_hull_meV_per_atom": 54, "magnetic_order": "antiferromagnetic"}, "notes_on_the_results": {"notes": ["In the calculated order, spins are opposed in 2/3 of the Fe–Fe pairs at 3.43 Å. The real crystal's pattern can be another.", "It is an altermagnet, of d-wave type. No translation or inversion takes one spin's atoms to the other's, but a fourfold screw rotation does. So the two spins' bands are split, with a sign that changes across two surfaces through Γ. Of the orders that were searched, the best that isn't an altermagnet lies 1.7 meV per Fe higher. That compares the best order of each sort on the structure and k-points of the search's rougher runs, and so leaves out what each gains by relaxing. An order that alternates from cell to cell is no altermagnet. For each of the 3 distinct ways to double the cell, the one that is most like this order was also run, with no atom moved from this order's own relaxed structure. The lowest of those, which alternates across the (100) planes, lies 2.2 meV per Fe higher. The energy that is given for the best other order counts the lowest of the doubled cells too.", "The splittings leave out spin–orbit coupling, and are between each band and the same band of the other spin at its k-point. A mean splitting is over a mesh of 1,009 k-points that is skewed to keep off the planes where symmetry allows no splitting. The largest splitting found in the top 1 eV of the filled states is 0.26 eV, between −0.32 and −0.06 eV from the valence top, at a point near k = (0.53, 0.42, 0.42). Bands are paired in order of energy, which understates a splitting where they cross. Here k is in the reciprocal axes of the conventional cell."]}, "run_times": {"this_property": ["r²SCAN+U single point with band energies, 2 runs (22 atoms, 6×6×6 k-mesh, bands at 252 k-points, spin-polarised): 49 to 53 s each on 16 vCPUs (AMD EPYC).", "r²SCAN+U single point, 4 runs (spin-polarised): from 10 s (22 atoms, 128 k-points) to 30 s (44 atoms, 64 k-points) on 16 vCPUs (AMD EPYC), summing to 90 s.", "Together these used 51 vCPU-minutes."]}}